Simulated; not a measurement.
{"formula": "YPt2Sn2", "space_group": "P4/nmm", "property": "orbital make-up of the electronic states", "method": {"name": "r²SCAN, with Löwdin's projections of the states", "program": "our DFT code", "known_error": "In our tests on 61 crystals, our DFT code and VASP agreed within 0.05 eV on a centre and 1 point on a share nine times in ten, but another choice of orbitals often changes a share by 10 to 60% of itself, and typically moves a centre by 0.1 eV, or by 0.3 for an early metal's d and 0.7 for a metal's p."}, "notes": ["Our DFT code projects the states on free atoms' orbitals, made orthogonal by Löwdin's method, and our own script averages over energy, so counts and shares are approximate.", "A shell's centre is the mean energy of the middle 80% of its filled states, over all its element's atoms, and its marks are the means around their 10% and 90% points. Its count includes its share of the bonds, so a formally empty shell has one too.", "Energies are from the Fermi level, and states are counted down to −12 eV, or −17 for Y 4d, Sn 5s and Sn 5p. A shell may have gaps between its marks, so its centre is a mean and needn't be a level. Weight in a distant band can pull a mark far out, and the centre too.", "Densities of states are of both spins, and are converged to about 5%, except beside narrow peaks and in dips. Those at the Fermi level are averaged over about 0.1 eV, so beside a steep edge they take in its tail.", "The rest of the states lies in shells that aren't named, such as most elements' outer s, or in no orbital, as between the atoms. Most metals' empty p shells aren't projected on, so their neighbours' counts and shares take in part of that weight.", "The d shell of Y is wide enough to take in part of the neighbours' states, so its weight in the filled states and at the Fermi level can be too high.", "These states are calculated without spin–orbit coupling, which would split Pt 5d and Sn 5p."], "caution": "The crystal's structure or ground state is in some doubt; see the notes after the results.", "values": {"filled_shells": {"Y 4d": {"electrons_per_atom": 2.0, "centre_eV": -2.37, "lower_mark_eV": -7.0, "upper_mark_eV": -0.3}, "Pt 5d": {"electrons_per_atom": 9.1, "centre_eV": -3.72, "lower_mark_eV": -5.4, "upper_mark_eV": -1.9}, "Sn 5s": {"electrons_per_atom": 1.4, "centre_eV": -8.3, "lower_mark_eV": -10.4, "upper_mark_eV": -2.8}, "Sn 5p": {"electrons_per_atom": 2.8, "centre_eV": -3.78, "lower_mark_eV": -6.9, "upper_mark_eV": -0.7}}, "states_at_the_fermi_level_per_eV_per_atom": 0.49, "mean_states_per_eV_per_atom_in_ranges_from_the_fermi_level": {"−1.5 to 0 eV": 0.51, "−0.3 to 0 eV": 0.48, "0 to 0.3 eV": 0.47, "0 to 1.5 eV": 0.39}, "shares_at_the_fermi_level_percent": {"Y 4d": 33, "Sn 5p": 29, "Pt 5d": 25, "Sn 5s": 4, "the rest": 8}, "states_at_the_fermi_level_per_eV_per_atom_of_its_element": {"Y 4d": 0.81, "Pt 5d": 0.31, "Sn 5s": 0.046, "Sn 5p": 0.36}}, "structure": {"origin_choice": 2, "cell": {"a": 4.466, "c": 10.906}, "sites": [["Y", "2c", 0.25, 0.25, 0.2326], ["Pt", "2a", 0.75, 0.25, 0], ["Pt", "2c", 0.25, 0.25, 0.6339], ["Sn", "2b", 0.75, 0.25, 0.5], ["Sn", "2c", 0.25, 0.25, 0.8687]], "relaxed_in": "r²SCAN", "starting_structure": "a calculated one from the Open Quantum Materials Database"}, "ground_state": {"method": "r²SCAN", "program": "our DFT code", "energy_above_hull_meV_per_atom": 123, "magnetic_order": "none"}, "notes_on_the_results": {"notes": ["Within 1.5 eV of the Fermi level the density of states, per eV and atom and averaged over about 0.1 eV, is highest (0.62) at −0.55 eV. Within 1.5 eV of the Fermi level it is lowest (0.25) at the upper end of that range.", "The remaining notes are on the crystal's structure and ground state.", "Another structure of this formula, one built by analogy with a form of YPt₂Ge₂, in space group P2_1/m, lies 9 meV per atom below the crystal."]}, "run_times": {"this_property": ["Our DFT code, r²SCAN single point with density of states (10 atoms, 256 k-points, 1,350-point k-mesh for the density of states): 25 s on 16 vCPUs (Intel Xeon)."]}}